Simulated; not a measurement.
{"formula": "K2Hg2TeO6", "space_group": "C2/m", "property": "effective masses", "method": {"name": "r²SCAN without spin–orbit coupling or phonons, as the bare bands' conductivity masses, averaged over each edge's carriers at 300 K", "program": "The DFT code and BoltzTraP2 26.3.1"}, "notes": ["A carrier's mass is the harmonic mean over directions.", "The distance to the next band is the least at one k-point, among the states within 0.1 eV of the edge.", "Spin–orbit coupling on its heavy atoms can change the masses markedly."], "caution": "Some of these results are doubtful; see the notes after them.", "structure": {"cell": {"a": 6.073, "b": 9.793, "c": 6.583, "beta": 112.28}, "sites": [["K", "4g", 0, 0.1831, 0], ["Hg", "4h", 0, 0.334, 0.5], ["Te", "2c", 0, 0, 0.5], ["O", "4i", 0.2134, 0, 0.3356], ["O", "8j", 0.1936, 0.1415, 0.6934]], "relaxed_in": "r²SCAN", "starting_structure": "a calculated one from the Alexandria database"}, "values": {"electron_mass_mₑ": 0.39, "electron_masses_by_direction_mₑ": {"along b": 0.3, "at 5° from a": 0.35, "at 5° from the normal to the ab plane": 0.69}, "electron_density_of_states_mass_mₑ": 0.41, "effective_density_of_conduction_states_at_300_K_per_cm3": 6.5e+18, "conduction_bottom_at": "Γ", "distance_to_the_next_conduction_band_eV": 3.33, "hole_mass_mₑ": 5.5, "hole_masses_by_direction_mₑ": {"along b": 2.5, "at 7° from a": 8.3, "at 7° from the normal to the ab plane": 40}, "hole_density_of_states_mass_mₑ": 9.0, "effective_density_of_valence_states_at_300_K_per_cm3": 6.8e+20, "valence_top_at": "Γ", "distance_to_the_next_valence_band_eV": 0.41}, "ground_state": {"method": "r²SCAN", "program": "dft", "energy_above_hull_meV_per_atom": 37, "magnetic_order": "none"}, "notes_on_the_results": {"notes": ["The gap of these bands, 1.02 eV, is well under HSE06's with spin–orbit coupling, 1.95, so their edges may be other states than the real ones, or have other shapes.", "The remaining notes are on the crystal's structure and ground state.", "At its size, the gap in r²SCAN is typically 20 to 40% too narrow, by our tests, and can be under half the real one."], "on_the_method": {"known_error": "We have no test on bands as narrow as its holes', whose masses depend strongly on the functional, and whose real carriers often hop as small polarons."}}, "run_times": {"this_property": ["r²SCAN single point with band energies (11 atoms, 63 k-points, bands at 88 k-points): 32 s on 4 vCPUs (Intel Xeon).", "r²SCAN single point with band energies, 4 runs (11 atoms, 63 k-points): from 13 s (bands at 278 k-points) to 29 s (bands at 320 k-points) on 16 vCPUs (Intel Xeon), summing to 76 s.", "BoltzTraP2, band interpolation and Boltzmann transport (11 atoms, 3 bands, 576 irreducible k-points): 7 s on 4 vCPUs (AMD EPYC).", "Together these used 23 vCPU-minutes."]}}